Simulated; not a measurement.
{"formula": "In2Cr3O8", "space_group": "C2/m", "property": "altermagnetism and spin splitting", "method": {"name": "r²SCAN+U (U = 1 eV on Cr)", "program": "dft", "known_error": "Its classing of a given order agreed with a second analysis for all 137 antiferromagnets in our tests, so it is as sure as the calculated order and structure."}, "notes": ["These values belong to the calculated collinear order, which may well not be the real one, and another order would have others.", "In the calculated order, spins are parallel out to 2.86 Å, and opposed in all of the Cr1–Cr2 pairs at 2.90 Å and in none of the Cr2–Cr2 pairs at 3.04 Å. An element's sites are numbered as they come in the structure. The real crystal's pattern can be another.", "The remaining notes are on the crystal's structure and ground state.", "r²SCAN+U can choose the wrong magnetic order, or give one to a crystal that really has none."], "caution": "The crystal's structure or ground state is in some doubt; see the notes after the results.", "values": {"is_altermagnet": false, "largest_spin_moment_within_a_sphere_μB": 2.39}, "structure": {"cell": {"a": 10.595, "b": 5.896, "c": 4.946, "beta": 110.06}, "sites": [["In", "4i", 0.2767, 0, 0.8383], ["Cr", "2a", 0, 0, 0], ["Cr", "4h", 0, 0.2578, 0.5], ["O", "4i", 0.1049, 0, 0.4177], ["O", "4i", 0.3988, 0, 0.5769], ["O", "8j", 0.1164, 0.2244, 0.9008]], "relaxed_in": "r²SCAN+U (U = 1 eV on Cr)", "starting_structure": "a calculated one from the Alexandria database"}, "ground_state": {"method": "r²SCAN+U", "program": "dft", "energy_above_hull_meV_per_atom": 25, "magnetic_order": "antiferromagnetic", "kind_of_order_is_decided_in_this_method": false}, "notes_on_the_results": {"notes": ["It isn't an altermagnet, since a translation takes one spin's atoms to the other's, which makes the two spins' bands the same at every k-point. None of the orders that were searched is one.", "The remaining notes are on the crystal's structure and ground state.", "The magnetic order is undecided, since the lowest states are too close to rank with confidence.", "The crystal comes out as a metal with its U, which suits insulators: a U favours moments, and an order of charges or orbitals that would open a gap can be missed."]}}